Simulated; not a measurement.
{"formula": "Pt2RhS6", "space_group": "C2/m", "property": "optical response and colour of a metal", "method": {"name": "r²SCAN+rVV10", "program": "dft", "known_error": "In our tests on 21 metals, its reflectance near 633 nm missed the measured one by 4 percentage points in the median, but by 19 to 28 in copper, TiN and AuAl₂, and in an earlier test by 38 in VN."}, "notes": ["The spectrum is that of independent particles, without local fields or spin–orbit coupling. The free electrons' damping isn't calculated, but taken as 0.1 eV. The transitions between bands are smeared by 0.1 eV, and their lifetimes, which would smooth peaks and dips, are left out.", "A reflectance is a flat surface's at normal incidence, and the colour is that of its mirror reflection in daylight. They and ε are means over polarisations. The film is free-standing and has that mean ε, and the sunlight is AM1.5G. The sphere is far smaller than the wavelength, and a value for a range is a mean over photon energy.", "Local fields would change ε most for light polarised perpendicular to its layers.", "The lowest plasmon is taken as the first energy at which ε₁ rises through zero with an ε₂ under 2, or under 5 if that zero is sharp. The strongest peak of energy loss can lie far higher."], "structure": {"cell": {"a": 10.777, "b": 3.515, "c": 9.714, "beta": 112.18}, "sites": [["Pt", "4i", 0.3333, 0, 0.6675], ["Rh", "2a", 0, 0, 0], ["S", "4i", 0.0068, 0, 0.2458], ["S", "4i", 0.3268, 0, 0.4179], ["S", "4i", 0.3422, 0, 0.9155]], "relaxed_in": "r²SCAN+rVV10", "starting_structure": "a calculated one from the Alexandria database"}, "values": {"unscreened_plasma_energy_of_free_electrons_eV": 1.94, "least_unscreened_plasma_energy_over_polarisations_eV": 1.17, "polarisation_of_plasmon_and_onset": "in the direction in which the crystal conducts best", "lowest_plasmon_eV": 1.02, "interband_onset_eV": null, "width_of_clear_window_above_plasmon_eV": 0.0, "reflectance_percent": {"450 nm": 41, "550 nm": 37, "633 nm": 38, "650 nm": 38}, "permittivity_at_633_nm": {"ε1": 12, "ε2": 9.0}, "interband_ε2": {"0.5 eV": 18, "0.75 eV": 20, "1 eV": 4.9, "1.25 eV": 3.4, "1.5 eV": 5.6, "2 eV": 9.0, "3 eV": 15, "5 eV": 4.6}, "colour_CIELAB": {"L*": 68, "a*": 2, "b*": -4, "C*": 5}, "sunlight_absorbed_by_an_opaque_piece_percent": 62, "daylight_through_a_10_nm_film_percent": 36, "width_of_hyperbolic_range_eV": 0.0, "absorption_of_a_small_sphere_in_water_um2_per_um3": {"400 to 700 nm": 9.4, "700 to 1350 nm": 4.9}, "mean_interband_ε2_from_800_to_2500_nm": 10}, "ground_state": {"method": "r²SCAN+rVV10", "program": "dft", "energy_above_hull_meV_per_atom": 82, "magnetic_order": "none"}, "notes_on_the_results": {"notes": ["The free electrons' plasma energy is 1.94 eV (2.4 along b, 2.0 nearly perpendicular to the ab plane and 1.2 at 8° from a). The plasmon is given for light polarised in the direction in which the crystal conducts best. That polarisation's ε₁ first rises through zero at 0.57 eV, but with an ε₂ of 26 that is too damped to count as a plasmon. The lowest zero that is sharp, or has little loss, is the plasmon at 1.02 eV.", "Up to 8 eV, the mean ε₂ of the transitions between bands has local peaks of 16 at 2.9 eV and 6.1 at 7.0 eV. For light polarised in the direction in which the crystal conducts best, the ε₂ of the transitions between bands is already over 1 at 0.3 eV, the lowest energy that is looked at, so no onset is given. It is over 1 at the plasmon, so no clear window, in which it would stay under 1, opens there.", "At 633 nm, depending on the polarisation, the reflectance runs from 35 to 40%, a contrast of 5 points.", "Between 0.5 and 5 eV, a small sphere of it in water absorbs with its most prominent peak at 4.85 eV, where its cross-section for each volume is 69 μm² per μm³ and ε is −2.4 + 5.4i for the polarisation that absorbs most. The sphere's plasmon needs ε₁ near −3.5 and a small ε₂.", "From 3.35 eV to 5.64 eV, ε₁ is negative for one polarisation and positive for another, and that is the widest of several such stretches. But to count as hyperbolic it has to be larger in size than ε₂ in both, and no such range is 0.05 eV wide. Within that stretch it comes nearest at 4.68 eV, where ε is −3.6 + 6.7i along b and 2.9 + 3.7i at 10° from a."]}, "run_times": {"this_property": ["r²SCAN+rVV10 single point with independent-particle optics (9 atoms, 384 k-points, 110 bands, k·p interpolation between the k-points): 30 s on 16 vCPUs (AMD EPYC)."]}}